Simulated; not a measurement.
{"formula": "MgPd6Sb2", "space_group": "C2/m", "property": "electric field gradients and quadrupole couplings", "method": {"name": "r²SCAN", "program": "our DFT code", "known_error": "In our tests on 74 crystals, 83 quadrupole couplings of various elements lay typically 10% from the measured ones, and within 25% four times in five, though small ones can be far off."}, "notes": ["The gradients are for atoms at rest. Vzz is the tensor's principal value of largest size. A coupling is the size of eQVzz/h, for the isotope's tabulated quadrupole moment Q (Stone, IAEA, INDC(NDS)-0833, 2021). A site's number counts its element's sites in the structure's order.", "Spin–orbit coupling is left out, which can move the gradients at and beside Sb. In our tests it moved some heavy elements' by next to nothing, and Bi's in Bi₂Se₃ by over half."], "caution": "Some of these results are doubtful; see the notes after them.", "values": {"sites": {"Mg": {"Vzz_1e21_V_per_m2": 1.52, "asymmetry": 0.52, "isotope": "25Mg", "quadrupole_coupling_size_MHz": 7.32, "highest_NQR_line_MHz": 2.1}, "Pd1": {"Vzz_1e21_V_per_m2": 3.62, "asymmetry": 0.38, "isotope": "105Pd", "quadrupole_coupling_size_MHz": 57.7, "highest_NQR_line_MHz": 16.9}, "Pd2": {"Vzz_1e21_V_per_m2": -4.16, "asymmetry": 0.97, "isotope": "105Pd", "quadrupole_coupling_size_MHz": 66.4, "highest_NQR_line_MHz": 17.7}, "Pd3": {"Vzz_1e21_V_per_m2": 3.75, "asymmetry": 0.01, "isotope": "105Pd", "quadrupole_coupling_size_MHz": 59.9, "highest_NQR_line_MHz": 18.0}, "Sb": {"Vzz_1e21_V_per_m2": -4.68, "asymmetry": 0.59, "Vzz_axis": "at 61° to its shortest bond (to Pd)", "isotope": "121Sb", "quadrupole_coupling_size_MHz": 61.4, "highest_NQR_line_MHz": 17.4}}}, "structure": {"cell": {"a": 8.762, "b": 4.243, "c": 8.288, "beta": 106.08}, "sites": [["Mg", "2a", 0, 0, 0], ["Pd", "4i", 0.0025, 0, 0.3211], ["Pd", "4i", 0.3364, 0, 0.4345], ["Pd", "4i", 0.3534, 0, 0.0869], ["Sb", "4i", 0.3135, 0, 0.75]], "relaxed_in": "r²SCAN", "starting_structure": "a calculated one from the Alexandria database"}, "ground_state": {"method": "r²SCAN", "program": "our DFT code", "energy_above_hull_meV_per_atom": 46, "magnetic_order": "none"}, "notes_on_the_results": {"notes": ["By Löwdin's projections, Sb's p orbital along the axis of Vzz holds 1.19 electrons, and the two across it 1.15 each on average. These counts move charge from anions to cations, so they compare only between sites with like neighbours, and to about 0.03 electron. In our tests an imbalance of under 0.2 electron followed the gradient poorly.", "The gradient at Pd1, Pd2 and Pd3 is what is left of large parts that cancel. In our repeats of gradients over 0.3 × 10²¹ V/m² that passed our other checks, our DFT code's and VASP's sizes differed by over a quarter at 3 of 36 sites of Pd and 12 of 55 of Pt.", "At Mg, Pd1, Pd2 and Pd3, a coarser mesh of k-points may change the gradient by up to a quarter, or by 0.04 × 10²¹ V/m² where it is small.", "Where the asymmetry is near 1, Vzz's sign and axis say little."]}, "run_times": {"this_property": ["Our DFT code, r²SCAN single point with electric field gradients, 2 runs (9 atoms): 23 s (1,512 k-points) and 33 s (2,800 k-points) on 16 vCPUs (AMD EPYC).", "Our DFT code, r²SCAN single point (9 atoms, 576 k-points): 19 s on 16 vCPUs (AMD EPYC).", "Together these used 20 vCPU-minutes."]}}